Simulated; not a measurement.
{"formula": "NaSrPS4", "space_group": "P2_1/m", "property": "band gap", "method": {"name": "HSE06, without phonons or spin–orbit coupling, but for the values that name the coupling", "program": "dft", "known_error": "In our tests on 150 semiconductors to which it gave 1 to 4 eV, HSE06 missed the measured gap by 0.3 eV on average, and was up to about 1 eV too narrow in ionic ones."}, "notes": ["HSE06's band edges were sought on its k-mesh, at points where the ground state's bands lie at or near their edges, and where its own levels pointed to a narrower gap. So a place that symmetry doesn't fix is usually taken from those bands, and is only rough.", "Coordinates of k are in the reciprocal axes of the conventional cell."], "structure": {"cell": {"a": 6.536, "b": 6.539, "c": 8.176, "beta": 105.27}, "sites": [["Na", "2e", 0.2399, 0.25, 0.049], ["Sr", "2e", 0.2266, 0.25, 0.5478], ["P", "2e", 0.7882, 0.25, 0.7112], ["S", "2e", 0.5846, 0.25, 0.8599], ["S", "2e", 0.6429, 0.25, 0.4552], ["S", "4f", 0.0138, 0.5022, 0.2385]], "relaxed_in": "r²SCAN+rVV10", "starting_structure": "a calculated one from the Alexandria database"}, "values": {"band_gap_eV": 3.45, "gap_type": "indirect", "valence_top_at": "near k = (0.34, 0, 0.25)", "conduction_bottom_at": "zone-boundary point k = (0.5, 0, 0)", "least_direct_gap_eV": 3.49, "least_direct_gap_at": "zone-boundary point k = (0.5, 0, 0)", "band_gap_with_spin_orbit_eV": 3.45}, "ground_state": {"method": "r²SCAN+rVV10", "program": "dft", "energy_above_hull_meV_per_atom": 11, "band_gap_eV": 2.73, "magnetic_order": "none"}, "notes_on_the_results": {"notes": ["At their nearest, the two edges' k-points lie 0.22 Å⁻¹ apart.", "Spin–orbit coupling doesn't change the gap in r²SCAN on this structure, and so is taken not to change HSE06's.", "The remaining notes are on the crystal's structure and ground state.", "Another structure of this formula, one built by analogy with a form of TlSrPS₄, in space group P2_12_12_1, lies 8 meV per atom below the crystal."]}, "run_times": {"this_property": ["HSE06 single point with band energies (14 atoms, 30 k-points, bands at 7 k-points): 18 s on 16 vCPUs (Intel Xeon).", "r²SCAN single point, 2 runs (14 atoms): 11 s (30 k-points) and 37 s (120 k-points) on 4 vCPUs (Intel Xeon).", "r²SCAN single point with band energies (14 atoms, 30 k-points, bands at 76 k-points): 11 s on 16 vCPUs (Intel Xeon).", "r²SCAN single point with band energies, 2 runs (14 atoms, 30 k-points): 14 s (bands at 10 k-points) and 29 s (bands at 31 k-points) on 4 vCPUs (Intel Xeon).", "r²SCAN+SOC single point with band energies (14 atoms, 30 k-points, with a search for the band edges over many further k-points): 28 s on 16 vCPUs (Intel Xeon).", "Together these used 21 vCPU-minutes.", "Of these, the runs added for a study of the band edges with spin–orbit coupling (methods run: r²SCAN, r²SCAN+SOC) used 16 vCPU-minutes.", "A calculation may also rest on runs that weren't added for it."]}}